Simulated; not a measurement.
{"formula": "MgGeP2", "space_group": "I-42d", "property": "vacancy", "of": {"defect": "P vacancy", "charge": 0}, "method": {"name": "r²SCAN supercell, relaxed in a fixed cell", "program": "dft", "known_error": "In 25 pure metals the vacancy's energy was 0.3 eV from the measured one on average and up to 1.1 eV off, and five vacancies other than O's in compounds with a gap were 0.2 to 1.1 eV too low; no alloy or metallic compound was checked, and of magnetic compounds only two oxides, whose O vacancies were 0.3 and 0.9 eV too high."}, "notes": ["It is in a supercell of 64 atoms that repeats every 11.5 Å.", "In the compound the chemical potential of P is at most its element's, and wherever it is lower, the vacancy costs less by as much.", "Only the neutral defect was calculated, though in a crystal with a gap a charged one may cost less.", "The remaining notes are on the crystal's structure and ground state.", "The gap in r²SCAN is typically 20 to 30% too narrow, by our tests."], "structure": {"cell": {"a": 5.765, "c": 10.616}, "sites": [["Mg", "4a", 0, 0, 0], ["Ge", "4b", 0, 0, 0.5], ["P", "8d", 0.2804, 0.25, 0.125]], "relaxed_in": "r²SCAN", "starting_structure": "a calculated one from the Materials Project"}, "values": {"formation_energy_with_its_atom_put_in_its_element_eV": 2.42, "the_same_with_no_atom_moved_eV": 2.72, "element_as": "black P (space group Cmce; measured enthalpies start from red P or else from white P, which lies higher)", "change_of_net_moment_muB": 1.0}, "ground_state": {"method": "r²SCAN", "program": "dft", "energy_above_hull_meV_per_atom": 4, "magnetic_order": "none"}, "notes_on_the_results": {"notes": ["Relaxing moves the nearest atoms: 2 Ge by 0.20 Å inwards on average; 2 Mg by 0.05 Å inwards on average.", "The crystal's gap in r²SCAN is 1.73 eV, and the vacancy leaves 1.0 electrons in it, about 0.4 eV above the valence band, and 1.0 empty states in it, about 0.8 eV above the valence band.", "A learned potential (PET-OMat) gave DFT its first guess, and found no other low minimum by pushing the atoms around this vacancy."]}, "run_times": {"this_property": ["The learned potential PET-OMat, relaxations of a supercell with a vacancy (63 atoms, 1 defect position): 46 s on 16 vCPUs (AMD EPYC).", "r²SCAN relaxation in a fixed cell, 3 runs (9 k-points): from 27 s (64 atoms, 4 steps) to 52 s (63 atoms, spin-polarised, 4 steps) on 16 vCPUs (AMD EPYC), summing to 1.9 min.", "r²SCAN single point, 4 runs (63 atoms, spin-polarised): from 38 s (9 k-points) to 55 s (16 k-points) on 16 vCPUs (AMD EPYC), summing to 2.9 min.", "r²SCAN single point, 2 runs (8 atoms): 7 s (72 k-points) and 8 s (128 k-points) on 4 vCPUs (AMD EPYC).", "Together these used 90 vCPU-minutes.", "Its runs, timed or not, include those on the perfect crystal, but not any shared ones behind its element's energy."]}}